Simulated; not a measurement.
{"title": "Selective deposition: binding and first reactions of SiH₄ [silane] on Si(110), with one H on each top Si atom", "notation": "A star marks what is bound to the surface.", "series": [{"series": "Selective deposition: SiH₄ [silane] on each surface", "what_changes": "the surface"}, {"series": "Selective deposition: each precursor on Si(110), with one H on each top Si atom", "what_changes": "the precursor"}], "method": {"slab": "The slab was cut from the bulk crystal, with 5 atomic layers and an H-capped back. The lowest layer and its H are held. For this record DFT relaxed all but the 24 held atoms of the slab's 84 (Si₆₀H₂₄), in a periodic cell of 11.53 by 10.87 Å at 90° (1.25 nm²) that is 27.5 Å high.", "dft": "Plane-wave PAW DFT, with a cutoff of 510 eV (around which the plane waves fade out), a 2×2 mesh of k-points shifted from Γ by 0.5 and 0.5 of a step, Gaussian smearing of 0.01 eV and a dipole correction. Each gas is one molecule in a box, at the same cutoff. Structures were converged on r²SCAN+rVV10's own forces, to 0.03 eV/Å unless a doubt says otherwise, by our optimiser, in which a learned potential only chooses the next point. Each energy is then a single point with a search for lower electronic states, magnetic ones included. The values in HSE06-D3(BJ), optB88-vdW, rev-vdW-DF2 and ωB97M-V are such single points on r²SCAN+rVV10's structures, and not those methods' own minima or saddles.", "search_for_poses": "Poses of the whole molecule were proposed by the learned potential PET-MAD-S 1.6.0 and another learned potential, from 208 starts and by brief heating. DFT relaxed 6 of the lowest. The bound state is the lowest that stayed whole, of those and of the reactions' own starts, and a lower one may exist.", "search_for_reactions": "The sorts of reaction were chosen by rule, from the molecule's groups and the face's sites. Each was searched with the potential PET-MAD (PET-MAD-S 1.6, learned from r²SCAN without spin), with D3(BJ) added, from many docked starts at a few sites of each kind and from the lowest poses, by climbing from half-made bonds and by driving them. A second search with a learned potential proposed further paths. DFT followed the likeliest paths of the likeliest sorts, going by their tops and by how firmly their products are held. A product is its own path's, and a lower one may lie at another site. A saddle has a negative curvature in DFT, and was followed down on both sides. No barrier was searched for between the gas, the bound state and a path's own start. A lower path, or another reaction altogether, may exist.", "warnings": "The optimiser's points go through the program's interface for dynamics, which can warn of a trajectory's energy whenever the search jumps to an unrelated structure. A real change of electronic state at a given structure shows against its single point, and is then listed as a doubt.", "states": "All of these are r²SCAN+rVV10's, unless a key names another method. An atom's number is its place in the cell, and a bonded neighbour is any atom within about 1.3 times the sum of the covalent radii, which at a saddle can be a mere contact. Energies count from the surface before the step, with any arriving gas far away. An imaginary wavenumber is from DFT's curvature along a direction that the optimiser's model gave, so its size is a lower limit. Bader's charges are left out where their basins were doubtful, and on a slab with covalent bonds between like atoms, where their signs can mislead. Löwdin's are on another scale, and are too positive by the electrons that their orbitals miss, as their mean shows. A slab's gap and edges are those of the whole thin slab at its k-points, surface states and underside included, so they aren't the material's own. Those points omit Γ, so they can overstate even the slab's gap, and serve only to compare states. Where a molecule has no bound empty level, its LUMO is a state of its box. The dipole is the whole cell's, and is positive where its positive end is on top. Lists of vibrations hold the other atoms still, and so can give a smaller imaginary one. Positions are those of the molecule and the atoms that hold it, with the vacuum along +z."}, "known_errors": ["This method's transition states missed our check against measurements: r²SCAN+rVV10 put 18 of 19, mostly of small molecules on silicon and metals, lower against the gas than experiments do, and was off by 0.38 eV on average (76% of their mean size, or 3.7 decades in a rate at 250 °C), and rev-vdW-DF2 by 0.30 eV (59%). A second check judged r²SCAN+rVV10's mean errors by pass marks that we fixed beforehand. Its measurements are mostly of small molecules, and its desorptions mostly of weakly bound ones, near 200 K. The 55 free-energy barriers to desorption from metals were 22% off, mostly too high, which passes, but is no better than guessing one value for all (rev-vdW-DF2 was 30% off, mostly too low, and misses). Without Au and Ag r²SCAN+rVV10's error is 32%, which would miss. The 31 on bare oxides and graphite were 18% off, which passes (rev-vdW-DF2 was 29% off, and misses). The 20 prefactors of desorption were 1.5 decades off, mostly too high, which only just passes, but is no better than guessing one value for all. The 16 free-energy barriers to a first reaction on metals were 26% off, mostly too low, which misses (rev-vdW-DF2 was 26% off, mostly too low, and misses). The 14 free-energy barriers to a layer's decomposition on metals were 51% off, mostly too high, which misses, and is no better than guessing one value for all (rev-vdW-DF2 was 50% off, and misses). The worst was four times too high, in a perfect layer that left its fragments no free site, and 3 more layers gave no value. The 10 chances that a precursor reacts at a collision were 4.2 decades off, too high in 8, which misses, and is no better than guessing one value for all (rev-vdW-DF2 was 4.0 decades off, too high in 8, and misses). About half of those references are our estimates from the dose that saturates a face, whereas the calculation is for its best site. The 12 chances that H₂ or CH₄ reacts at a collision with a metal were 1.6 decades off, too high in 12, which passes (rev-vdW-DF2 was 1.0 decades off, too high in 10, and passes). The 43 full layers' densities were 27% off, which misses. On metals the outcome was right for 42 of 43 molecules that react on heating, and 18 of 27 that leave whole, which misses. Another 5 of its slowest cases hadn't ended. No rate was checked for a precursor of Mo, Ru or Hf, on a native oxide, or for any precursor on a layer.", "In r²SCAN+rVV10, 39 bound states moved by 0.02 eV on average (1% of the binding), and by 0.2 eV at most. The tops of 34 fastest reactions moved by 0.11 eV (11% of the barrier): four were lower by 0.1 to 0.5 eV, and three were higher, the worst by 0.8 and 1.2 eV. Once a slower reaction's top fell by 0.5 eV, which made it the fastest. Both searches share their potentials and their rules for sites, so they can miss the same path.", "Outside the rates, energies are electronic ones, extrapolated to no smearing, with no zero-point, thermal or entropy terms and no spin–orbit coupling. They hold for this slab and coverage, and the slab's size wasn't varied for this case.", "The face is one ideal slab, without steps, defects or impurities other than any that its description names, and it carries one such molecule in each cell.", "These are calculated steps on ideal slabs, and no forecast of whether or where a film grows, even where the methods agree. A rule that we built on such steps called 22 of 50 published cases of selective deposition rightly (44%), where always saying “no selectivity” gets 25."], "binding": {"value": {"quantity": "adsorption energy, which is negative where it binds. With its sign turned it's the barrier to desorption, if none lies in the way of adsorption", "eV": {"r²SCAN+rVV10": -0.15, "HSE06-D3(BJ)": -0.21, "optB88-vdW": -0.21, "rev-vdW-DF2": -0.16, "ωB97M-V": -0.19}, "agreement": "The slab's 5 methods with dispersion agree on the sign, and span 0.06 eV, or 40% of r²SCAN+rVV10's value."}, "relaxed_poses_above_the_lowest_in_r²SCAN+rVV10_eV": "0.00, 0.00, 0.00, 0.01, 0.01, 0.02. These are the relaxations' own energies, before any search for a lower magnetic state.", "held_by": "no bond or hydrogen bond, going by distances", "shortest_distances_Å": {"its Si to the face's H": 2.99}, "states": {"the surface alone": {"bonded_neighbours_Å": {"Si49": "H73 1.50, Si56 2.34, Si58 2.34, Si46 2.35", "H73": "Si49 1.50"}, "loewdin_charges_e": {"Si49": 0.14, "H73": -0.05, "mean of all atoms": 0.04}, "gap_eV": {"r²SCAN+rVV10": 2.07, "HSE06-D3(BJ)": 2.5}, "band_edges_from_the_vacuum_eV": {"r²SCAN+rVV10": {"highest_filled": -5.3, "lowest_empty": -3.23}, "HSE06-D3(BJ)": {"highest_filled": -5.52, "lowest_empty": -3.02}}, "dipole_e_Å": 0.0}, "the free molecule": {"bonded_neighbours_Å": {"Si85": "H86 1.48, H88 1.48, H87 1.48, H89 1.48"}, "loewdin_charges_e": {"Si85": 0.56, "mean of all atoms": 0.05}, "homo_lumo_gap_eV": {"r²SCAN+rVV10": 8.81, "HSE06-D3(BJ)": 9.02}}, "the bound molecule": {"bonded_neighbours_Å": {"Si49": "H73 1.50, Si56 2.34, Si58 2.35, Si46 2.35", "H73": "Si49 1.50", "Si85": "H88 1.48, H89 1.48, H86 1.48, H87 1.48"}, "loewdin_charges_e": {"Si49": 0.14, "H73": -0.06, "Si85": 0.54, "mean of all atoms": 0.04}, "gap_eV": {"r²SCAN+rVV10": 2.07, "HSE06-D3(BJ)": 2.5}, "dipole_e_Å": 0.0}}, "vibrations": {"method": "r²SCAN+rVV10, harmonic, with imaginary wavenumbers written as negative", "moving_atoms": "H4Si", "zero_point_energy_less_the_reactants_eV": 0.03, "wavenumbers_per_cm": [2237, 2235, 2233, 2225, 973, 971, 904, 902, 899, 170, 135, 91, 59, 27, 22]}, "positions_Å": "Si46 5.77 2.72 12.96; Si49 5.76 4.09 14.87; Si56 3.84 5.43 14.88; Si58 7.69 5.42 14.88; H73 5.75 3.18 16.07; Si85 6.48 4.26 18.76; H86 5.67 5.27 18.05; H87 7.72 3.99 18.00; H88 5.70 3.00 18.89; H89 6.83 4.76 20.11"}, "reactions": [{"sort": "exchange of its H with the face's Si–H", "equation": "Si–H* + SiH₄ → Si–SiH₃* + H₂", "reacting_bonds": {"where_the_path's_search_began": "at a SiH bonded to three Si, with that group's own hydrogen", "bonds_to_form": ["H82–H88", "Si85–Si58"], "bonds_to_break": ["Si58–H82", "Si85–H88"]}, "outcome": "One saddle was found on the path.", "doubts": ["Some of these results are doubtful; see the notes after them."], "values": [{"quantity": "barrier, from the bound molecule to the highest saddle", "eV": {"r²SCAN+rVV10": 2.56, "HSE06-D3(BJ)": 2.55, "optB88-vdW": 2.61, "rev-vdW-DF2": 2.51, "ωB97M-V": 2.94}, "agreement": "The slab's 5 methods with dispersion span 0.43 eV, or 17% of r²SCAN+rVV10's value."}, {"quantity": "energy of the highest saddle, from the reactants apart", "eV": {"r²SCAN+rVV10": 2.41, "HSE06-D3(BJ)": 2.33, "optB88-vdW": 2.4, "rev-vdW-DF2": 2.35, "ωB97M-V": 2.75}, "agreement": "The slab's 5 methods with dispersion agree on the sign, and span 0.42 eV, or 17% of r²SCAN+rVV10's value."}, {"quantity": "reaction energy with all the products on the surface, from the reactants apart", "eV": {"r²SCAN+rVV10": -0.11, "HSE06-D3(BJ)": -0.25, "optB88-vdW": -0.18, "rev-vdW-DF2": -0.16, "ωB97M-V": -0.06}, "agreement": "The slab's 5 methods with dispersion agree on the sign, and span 0.19 eV, or 173% of r²SCAN+rVV10's value."}, {"quantity": "reaction energy with the by-product in the gas, from the reactants apart", "eV": {"r²SCAN+rVV10": -0.07, "HSE06-D3(BJ)": -0.19, "optB88-vdW": -0.12, "rev-vdW-DF2": -0.11, "ωB97M-V": -0.01}, "agreement": "The slab's 5 methods with dispersion agree on the sign, and span 0.18 eV, about a value near zero."}, {"quantity": "desorption energy of the by-product, which includes the surface's relaxation afterwards, with no barrier searched for", "eV": {"r²SCAN+rVV10": 0.04, "HSE06-D3(BJ)": 0.06, "optB88-vdW": 0.06, "rev-vdW-DF2": 0.05, "ωB97M-V": 0.06}, "agreement": "The slab's 5 methods with dispersion agree on the sign, and span 0.02 eV, about a value near zero."}], "states": [{"state": "the path's start", "is": "a minimum", "energy_eV": -0.13, "lengths_Å": {"H82–H88": 2.9, "Si85–Si58": 4.18, "Si58–H82": 1.5, "Si85–H88": 1.48}, "bonded_neighbours_Å": {"Si58": "H82 1.50, Si51 2.34, Si49 2.34, Si40 2.35", "H82": "Si58 1.50", "Si85": "H88 1.48, H87 1.48, H89 1.48, H86 1.48", "H88": "Si85 1.48"}, "loewdin_charges_e": {"Si58": 0.14, "H82": -0.06, "Si85": 0.54, "H88": -0.09, "mean of all atoms": 0.04}, "gap_eV": {"r²SCAN+rVV10": 2.07, "HSE06-D3(BJ)": 2.5}, "dipole_e_Å": 0.0}, {"state": "the saddle", "is": "a saddle", "energy_eV": 2.41, "lengths_Å": {"H82–H88": 1.11, "Si85–Si58": 2.74, "Si58–H82": 1.9, "Si85–H88": 1.69}, "angles_deg": {"Si58–H82–H88": 174, "Si85–H88–H82": 68, "H82–Si58–Si85": 36, "H88–Si85–Si58": 82}, "imaginary_wavenumber_per_cm": 1434, "bonded_neighbours_Å": {"Si58": "H82 1.90, Si49 2.34, Si51 2.34, Si40 2.36, Si85 2.74", "H82": "Si85 1.63, Si58 1.90", "Si85": "H87 1.48, H86 1.49, H89 1.51, H82 1.63, H88 1.69, Si58 2.74", "H88": "Si85 1.69"}, "loewdin_charges_e": {"Si58": -0.06, "H82": 0.1, "Si85": 0.68, "H88": -0.11, "mean of all atoms": 0.04}, "gap_eV": {"r²SCAN+rVV10": 1.99, "HSE06-D3(BJ)": 2.43}, "dipole_e_Å": 0.03}, {"state": "the path's end", "is": "a minimum", "energy_eV": -0.11, "lengths_Å": {"H82–H88": 0.74, "Si85–Si58": 2.34, "Si58–H82": 5.35, "Si85–H88": 4.19}, "bonded_neighbours_Å": {"Si58": "Si85 2.34, Si49 2.35, Si51 2.35, Si40 2.36", "H82": "H88 0.74", "Si85": "H86 1.48, H87 1.48, H89 1.49, Si58 2.34", "H88": "H82 0.74"}, "loewdin_charges_e": {"Si58": -0.01, "H82": 0.03, "Si85": 0.4, "H88": 0.04, "mean of all atoms": 0.04}, "gap_eV": {"r²SCAN+rVV10": 2.05, "HSE06-D3(BJ)": 2.49}, "dipole_e_Å": -0.02}, {"state": "the surface after the step", "is": "a minimum", "lengths_Å": {"Si85–Si58": 2.35}, "bonded_neighbours_Å": {"Si58": "Si49 2.35, Si51 2.35, Si85 2.35, Si40 2.36", "Si85": "H86 1.48, H87 1.48, H89 1.49, Si58 2.35"}, "loewdin_charges_e": {"Si58": -0.01, "Si85": 0.41, "mean of all atoms": 0.04}, "gap_eV": {"r²SCAN+rVV10": 2.05, "HSE06-D3(BJ)": 2.49}, "band_edges_from_the_vacuum_eV": {"r²SCAN+rVV10": {"highest_filled": -5.31, "lowest_empty": -3.26}, "HSE06-D3(BJ)": {"highest_filled": -5.55, "lowest_empty": -3.06}}, "dipole_e_Å": -0.02}, {"state": "the leaving gas", "is": "a molecule of H₂", "lengths_Å": {"H82–H88": 0.74}, "bonded_neighbours_Å": {"H82": "H88 0.74", "H88": "H82 0.74"}, "loewdin_charges_e": {"H82": 0.04, "H88": 0.04, "mean of all atoms": 0.04}, "homo_lumo_gap_eV": {"r²SCAN+rVV10": 10.91, "HSE06-D3(BJ)": 11.49}}], "vibrations_at_its_top": {"method": "r²SCAN+rVV10, harmonic, with imaginary wavenumbers written as negative", "moving_atoms": "H5Si2", "zero_point_energy_less_the_reactants_eV": -0.02, "wavenumbers_per_cm": [2212, 2180, 2007, 1733, 1455, 1153, 1067, 1000, 961, 885, 746, 647, 364, 364, 296, 200, 130, 125, 63, 38, -1439]}, "positions_Å": {"the saddle": "Si40 7.69 6.80 12.97; Si49 5.77 4.09 14.87; Si51 9.60 4.09 14.88; Si58 7.69 5.43 14.89; H82 7.67 6.87 16.14; Si85 7.71 6.06 17.56; H86 6.47 6.41 18.29; H87 9.04 6.37 18.14; H88 7.69 7.63 16.94; H89 7.68 4.54 17.53", "the surface after the step": "Si40 7.69 6.81 13.01; Si49 5.77 4.06 14.86; Si51 9.61 4.06 14.86; Si58 7.69 5.41 14.92; Si85 7.71 6.20 17.12; H86 6.53 7.03 17.47; H87 8.95 6.94 17.47; H89 7.66 4.96 17.94"}, "notes_on_the_results": {"doubts": ["Another proposed path, which might be lower, came to nothing in DFT. It reacted in another way first."]}}, {"sort": "scission of its Si–H bond", "equation": "SiH₄ → SiH₃* + H*, opening one of the face's Si–Si bonds", "reacting_bonds": {"where_the_path's_search_began": "with the molecule's Si brought to a SiH bonded to three Si, and its H to a SiH bonded to three Si, across the bond between those", "bonds_to_form": ["Si85–Si58", "H89–Si51"], "bonds_to_break": ["Si85–H89", "Si58–Si51"]}, "outcome": "One saddle was found on the path.", "values": [{"quantity": "barrier, from the bound molecule to the highest saddle", "eV": {"r²SCAN+rVV10": 2.57, "HSE06-D3(BJ)": 2.57, "optB88-vdW": 2.62, "rev-vdW-DF2": 2.49, "ωB97M-V": 2.96}, "agreement": "The slab's 5 methods with dispersion span 0.47 eV, or 18% of r²SCAN+rVV10's value."}, {"quantity": "energy of the highest saddle, from the reactants apart", "eV": {"r²SCAN+rVV10": 2.42, "HSE06-D3(BJ)": 2.35, "optB88-vdW": 2.41, "rev-vdW-DF2": 2.34, "ωB97M-V": 2.77}, "agreement": "The slab's 5 methods with dispersion agree on the sign, and span 0.43 eV, or 18% of r²SCAN+rVV10's value."}, {"quantity": "reaction energy with all the products on the surface, from the reactants apart", "eV": {"r²SCAN+rVV10": 0.9, "HSE06-D3(BJ)": 0.7, "optB88-vdW": 0.86, "rev-vdW-DF2": 0.88, "ωB97M-V": 0.8}, "agreement": "The slab's 5 methods with dispersion agree on the sign, and span 0.20 eV, or 22% of r²SCAN+rVV10's value."}], "states": [{"state": "the saddle", "is": "a saddle", "energy_eV": 2.42, "lengths_Å": {"Si85–Si58": 2.45, "H89–Si51": 1.8, "Si85–H89": 1.93, "Si58–Si51": 2.5}, "angles_deg": {"H89–Si85–Si58": 46, "Si51–Si58–Si85": 94, "Si85–H89–Si51": 154, "Si58–Si51–H89": 46}, "imaginary_wavenumber_per_cm": 638, "bonded_neighbours_Å": {"Si51": "H75 1.50, H89 1.80, Si60 2.35, Si48 2.36, Si58 2.50", "Si58": "H82 1.53, H89 1.79, Si40 2.39, Si49 2.41, Si85 2.45, Si51 2.50", "Si85": "H86 1.48, H87 1.49, H88 1.49, Si58 2.45", "H89": "Si58 1.79, Si51 1.80"}, "loewdin_charges_e": {"Si51": 0.24, "Si58": 0.17, "Si85": 0.46, "H89": -0.04, "mean of all atoms": 0.04}, "gap_eV": {"r²SCAN+rVV10": 1.75, "HSE06-D3(BJ)": 2.19}, "dipole_e_Å": 0.04}, {"state": "the path's end", "is": "a minimum", "energy_eV": 0.9, "lengths_Å": {"Si85–Si58": 2.35, "H89–Si51": 1.49, "Si85–H89": 3.1, "Si58–Si51": 3.33}, "bonded_neighbours_Å": {"Si51": "H89 1.49, H75 1.49, Si60 2.35, Si48 2.37", "Si58": "H82 1.49, Si40 2.31, Si49 2.33, Si85 2.35", "Si85": "H88 1.48, H87 1.48, H86 1.49, Si58 2.35", "H89": "Si51 1.49"}, "loewdin_charges_e": {"Si51": 0.28, "Si58": 0.12, "Si85": 0.4, "H89": -0.08, "mean of all atoms": 0.04}, "gap_eV": {"r²SCAN+rVV10": 2.03, "HSE06-D3(BJ)": 2.46}, "dipole_e_Å": 0.0}]}], "rates": {"about": "Rates are by transition-state theory, from each named method's energies on r²SCAN+rVV10's structures, with a value for each temperature. The spread is the range of the methods' logarithms. rev-vdW-DF2 and optB88-vdW are close kin, so their agreement shows little. Gases are ideal, with their translation, rigid rotation, symmetry number and spin. Calculated vibrations are r²SCAN+rVV10's harmonic ones, of the whole molecule and of the surface's light atoms that it engages. A small imaginary one counts as real, and any under 50 cm⁻¹ is raised to that. Estimated vibrations come from a rule of ours, which turns a gas's rigid motions into soft vibrations and is fitted to calculated ones, so their prefactors are only typical ones. On 919 calculated states, most of them outside that fit, it misses the free energy's thermal part by 12% on average (about 13-fold in a rate at 280 °C), and by far more with bulky ligands, so it's shifted to match a like calculated state where there is one. Every site is taken to cover 0.2 nm², to match the calculated one, to ignore its neighbours and to trap each molecule that strikes it while it's empty. Desorption follows from that by detailed balance. “At once” marks a constant over kT/h, about 10¹³ s⁻¹, where this theory fails and no spread is given. A reaction's rate is how fast an unreacted site is converted for good, if that were its only reaction. A product can fall back until its by-product leaves, or until a further step uses it up, which is assumed to take a second. Only the time that a site spends unreacted is counted, so a rate can exceed that step's. The rate includes the wait for a molecule, so it can't exceed the collisions, and methods that all reach that limit may still differ on the barrier. Tunnelling, other conformers and a weakly bound molecule's free gliding are left out, so the spread isn't the whole error. These are single steps on an ideal face, and not rates of growth.", "celsius": [150, 250, 350, 450], "gas_pressure_Pa": 10, "log10_collisions_with_a_site_per_second": [4.7, 4.6, 4.6, 4.5], "the_whole_molecule": {"vibrations": "calculated", "entropy_of_adsorption_J_per_mol_K_at_250_C_and_1_bar": -96, "desorption": {"log10_rate_constant_per_second": {"r²SCAN+rVV10": ["at once", "at once", "at once", 13.1], "rev-vdW-DF2": [12.9, 13.0, 13.1, 13.1], "optB88-vdW": [12.2, 12.5, 12.6, 12.7], "HSE06-D3(BJ)": [12.2, 12.4, 12.6, 12.7], "ωB97M-V": [12.4, 12.6, 12.8, 12.8], "spread": [null, null, null, 0.4]}}, "log10_share_of_sites_taken_if_it_did_not_react": {"r²SCAN+rVV10": [-8.3, -8.5, -8.6, -8.6], "rev-vdW-DF2": [-8.2, -8.4, -8.5, -8.5], "optB88-vdW": [-7.6, -7.9, -8.0, -8.1], "HSE06-D3(BJ)": [-7.5, -7.8, -8.0, -8.1], "ωB97M-V": [-7.8, -8.0, -8.2, -8.3], "spread": [0.8, 0.7, 0.6, 0.5]}}, "reactions": [{"equation": "Si–H* + SiH₄ → Si–SiH₃* + H₂", "vibrations": "calculated", "over_its_transition_state_from_the_bound_molecule": {"log10_prefactor_per_second_at_250_C": 11.8, "arrhenius_activation_energy_eV_at_250_C": {"r²SCAN+rVV10": 2.5, "rev-vdW-DF2": 2.45, "optB88-vdW": 2.55, "HSE06-D3(BJ)": 2.48, "ωB97M-V": 2.88}, "log10_rate_constant_per_second": {"r²SCAN+rVV10": [-18.0, -12.3, -8.4, -5.6], "rev-vdW-DF2": [-17.4, -11.8, -8.0, -5.3], "optB88-vdW": [-18.6, -12.8, -8.8, -6.0], "HSE06-D3(BJ)": [-17.8, -12.1, -8.3, -5.5], "ωB97M-V": [-22.5, -15.9, -11.5, -8.3], "spread": [5.1, 4.1, 3.5, 3.0]}}, "log10_reverse_rate_constant_per_second": {"r²SCAN+rVV10": [-20.1, -14.4, -10.6, -7.9], "rev-vdW-DF2": [-19.9, -14.3, -10.5, -7.8], "optB88-vdW": [-20.8, -15.0, -11.1, -8.3], "HSE06-D3(BJ)": [-20.8, -15.0, -11.1, -8.3], "ωB97M-V": [-23.5, -17.2, -12.9, -9.9], "spread": [3.6, 2.9, 2.4, 2.1]}, "desorption_of_its_by_product": {"log10_prefactor_per_second_at_250_C": 11.4, "log10_rate_constant_per_second": {"r²SCAN+rVV10": [12.0, 11.9, 11.8, 11.7], "rev-vdW-DF2": [11.9, 11.8, 11.7, 11.7], "optB88-vdW": [11.7, 11.6, 11.6, 11.5], "HSE06-D3(BJ)": [11.7, 11.7, 11.6, 11.6], "ωB97M-V": [11.8, 11.7, 11.7, 11.6], "spread": [0.3, 0.3, 0.2, 0.2]}}, "log10_chance_that_a_colliding_molecule_reacts_before_it_leaves": {"r²SCAN+rVV10": [-31.0, -25.4, -21.6, -18.8], "rev-vdW-DF2": [-30.2, -24.8, -21.1, -18.3], "optB88-vdW": [-30.8, -25.2, -21.4, -18.7], "HSE06-D3(BJ)": [-30.0, -24.6, -20.9, -18.2], "ωB97M-V": [-34.9, -28.6, -24.2, -21.1], "spread": [4.9, 4.0, 3.3, 2.9]}, "log10_rate_per_site_per_second_if_it_were_the_only_reaction": {"r²SCAN+rVV10": [-26.3, -20.8, -17.0, -14.2], "rev-vdW-DF2": [-25.6, -20.2, -16.5, -13.8], "optB88-vdW": [-26.1, -20.6, -16.9, -14.1], "HSE06-D3(BJ)": [-25.3, -20.0, -16.3, -13.7], "ωB97M-V": [-30.3, -24.0, -19.7, -16.5], "spread": [5.0, 4.0, 3.4, 2.8]}}, {"equation": "SiH₄ → SiH₃* + H*, opening one of the face's Si–Si bonds", "note": "By r²SCAN+rVV10 at 350 °C its product mostly falls back, so its rate rests on the assumed further step, and would be higher if that is quicker.", "vibrations": "calculated and estimated", "over_its_transition_state_from_the_bound_molecule": {"log10_prefactor_per_second_at_250_C": 11.2, "log10_rate_constant_per_second": {"r²SCAN+rVV10": [-18.5, -12.9, -9.0, -6.2], "rev-vdW-DF2": [-17.6, -12.1, -8.4, -5.7], "optB88-vdW": [-19.2, -13.4, -9.4, -6.6], "HSE06-D3(BJ)": [-18.5, -12.9, -9.0, -6.2], "ωB97M-V": [-23.2, -16.6, -12.2, -8.9], "spread": [5.6, 4.5, 3.8, 3.2]}}, "log10_rate_per_site_per_second_if_it_were_the_only_reaction": {"r²SCAN+rVV10": [-26.9, -21.4, -19.4, -18.3], "rev-vdW-DF2": [-25.9, -20.9, -19.2, -18.2], "optB88-vdW": [-26.7, -21.3, -19.0, -18.0], "HSE06-D3(BJ)": [-26.1, -20.7, -17.8, -16.9], "ωB97M-V": [-31.0, -24.7, -20.4, -17.8], "spread": [5.1, 4.0, 2.6, 1.4]}}]}, "run_times": ["placing of the adsorbate's starts, by geometry alone: 2 s on 4 vCPUs (AMD EPYC).", "relaxations with a learned potential, and not DFT, 2 runs (89 atoms): 1 to 22 s each on one shared H100.", "anneals by molecular dynamics, and relaxations with a learned potential, and not DFT, 3 runs (87 to 89 atoms): 22 to 71 s each on one shared H100.", "search for poses with the learned potential PET-MAD-S 1.6.0 and D3 (89 atoms): 628 s on 16 vCPUs (AMD EPYC).", "r²SCAN+rVV10 relaxation, with the learned potential PET-MAD choosing the steps, 13 runs (84 to 89 atoms): 34 to 139 s each on 16 vCPUs (AMD EPYC, Intel Xeon).", "r²SCAN+rVV10 single point, with a search for lower electronic states, 14 runs (84 to 89 atoms): 55 to 258 s each on 16 vCPUs (AMD EPYC, Intel Xeon).", "r²SCAN+rVV10 relaxation of a molecule in the DFT code, with the learned potential PET-MAD choosing the steps, 2 runs (2 to 5 atoms): 15 to 16 s each on 8 vCPUs (AMD EPYC, Intel Xeon).", "r²SCAN+rVV10 single point of a molecule in the DFT code, with a search for lower electronic states, 2 runs (2 to 5 atoms): 26 to 27 s each on 8 vCPUs (AMD EPYC, Intel Xeon).", "search for the step's paths with the learned potential PET-MAD and D3(BJ), 2 runs (89 atoms): 1,580 to 1,829 s each on 16 vCPUs (AMD EPYC, Intel Xeon).", "first guesses at the step's saddles with the learned potential PET-MAD and D3(BJ), 2 runs (89 atoms): 183 to 190 s each on 16 vCPUs (AMD EPYC).", "searches for saddles and their ends with a learned potential, and not DFT, 6 runs (89 atoms): 8 to 184 s each on one shared H100.", "turning groups about their bonds, with no energies, 2 runs: 3 s each on 4 vCPUs (AMD EPYC).", "checks of the proposed structures with the learned potential PET-MAD and D3(BJ), 2 runs (89 atoms): 82 to 141 s each on 8 vCPUs (AMD EPYC).", "r²SCAN+rVV10 search for saddles and their ends in the DFT code, with the learned potential PET-MAD choosing the steps, 2 runs (89 atoms): 899 to 1,083 s each on 32 vCPUs (Intel Xeon).", "rev-vdW-DF2 single point of a molecule in the DFT code, with a search for lower electronic states, 2 runs (2 to 5 atoms): 15 to 42 s each on 8 vCPUs (AMD EPYC, Intel Xeon).", "optB88-vdW single point of a molecule in the DFT code, with a search for lower electronic states, 2 runs (2 to 5 atoms): 15 to 110 s each on 8 vCPUs (AMD EPYC, Intel Xeon).", "HSE06-D3(BJ) single point of a molecule in the DFT code, with a search for lower electronic states, 2 runs (2 to 5 atoms): 13 to 33 s each on 8 vCPUs (AMD EPYC, Intel Xeon).", "ωB97M-V single point of a molecule in the DFT code, with a search for lower electronic states, 2 runs (2 to 5 atoms): 74 to 166 s each on 8 vCPUs (Intel Xeon).", "rev-vdW-DF2 single point, with a search for lower electronic states, 2 runs (84 to 89 atoms): 33 to 38 s each on 16 vCPUs (AMD EPYC).", "optB88-vdW single point, with a search for lower electronic states, 2 runs (84 to 89 atoms): 44 to 45 s each on 16 vCPUs (AMD EPYC).", "HSE06-D3(BJ) single point, with a search for lower electronic states, 2 runs (84 to 89 atoms): 240 to 248 s each on 16 vCPUs (AMD EPYC).", "ωB97M-V single point, with a search for lower electronic states, 2 runs (84 to 89 atoms): 1,018 to 3,301 s each on 16 vCPUs (AMD EPYC, Intel Xeon).", "rev-vdW-DF2 single points on 4 structures in the DFT code, with a search for lower electronic states (89 atoms): 519 s on 16 vCPUs (Intel Xeon).", "optB88-vdW single points on 4 structures in the DFT code, with a search for lower electronic states (89 atoms): 545 s on 16 vCPUs (Intel Xeon).", "HSE06-D3(BJ) single points on 4 structures in the DFT code, with a search for lower electronic states (89 atoms): 9,989 s on 16 vCPUs (Intel Xeon).", "ωB97M-V single points on 4 structures in the DFT code, with a search for lower electronic states (89 atoms): 12,497 s on 16 vCPUs (Intel Xeon).", "rev-vdW-DF2 single points on 3 structures in the DFT code, with a search for lower electronic states (89 atoms): 515 s on 16 vCPUs (Intel Xeon).", "optB88-vdW single points on 3 structures in the DFT code, with a search for lower electronic states (89 atoms): 433 s on 16 vCPUs (Intel Xeon).", "HSE06-D3(BJ) single points on 3 structures in the DFT code, with a search for lower electronic states (89 atoms): 2,485 s on 16 vCPUs (Intel Xeon).", "ωB97M-V single points on 3 structures in the DFT code, with a search for lower electronic states (89 atoms): 8,357 s on 16 vCPUs (Intel Xeon).", "r²SCAN+rVV10 force constants by finite differences in the DFT code, 7 runs (84 to 89 atoms): 196 to 1,032 s each on 16 vCPUs (AMD EPYC, Intel Xeon).", "r²SCAN+rVV10 force constants by finite differences in the DFT code, 2 runs (2 to 5 atoms): 64 to 69 s each on 8 vCPUs (AMD EPYC, Intel Xeon)."]}